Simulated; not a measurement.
{"formula": "SrYCu2", "space_group": "Amm2", "property": "relaxed structure and formation energy", "method": {"name": "r²SCAN", "program": "dft", "known_error": "On alloys and other crystals with few anions or none in our tests, it missed measured formation enthalpies by 0.05 eV per atom and volumes by 1.5% on average. Its competing phases and elements may have used any of our builds. Put on one zero, their energies agreed within 0.13 meV per atom in nine of ten, but about one magnetic run in fifty ended in another state."}, "notes": ["A learned potential took the relaxation's first steps, and DFT finished it. No distortion of lower symmetry was looked for, except any that an order of spins or orbitals brings, so the crystal may be unstable against one.", "The hull is built from a list of measured and predicted phases of these elements, in the same method. Most of those were relaxed by a learned potential and then loosely by DFT, which in a few left the potential's cell as it was.", "In our tests the cohesive energies of 22 transition metals missed by 0.4 eV per atom on average, and a compound carries its elements' errors in proportion.", "The states at the Fermi level are averaged over about 0.1 eV.", "A label such as Cu1 counts that element's sites, in the structure's order.", "The formation energy is relative to fcc Sr (ferromagnetic in r²SCAN, unlike the real metal; the moments lower that metal by about 8 meV per Sr atom), hcp Y (ferromagnetic in r²SCAN, unlike the real metal; the moments lower that metal by about 40 meV per Y atom) and fcc Cu.", "Our list of phases has no other structure of this formula, so none was compared."], "values": {"formation_energy_eV_per_atom": -0.052, "energy_above_hull_meV_per_atom": 131, "cohesive_energy_eV_per_atom": 3.48, "band_gap_eV": 0.0, "states_at_fermi_level_per_eV_per_atom": 0.73, "unenhanced_sommerfeld_coefficient_mJ_per_K2_per_mol_of_atoms": 1.72, "density_g_per_cm3": 5.0, "volume_Å3_per_atom": 25.22, "magnetic_order": "none", "dimensions_of_bonding": 3, "is_polar": true, "nearest_neighbours_Å": {"Cu–Cu": 2.51, "Y–Cu": 2.87, "Sr–Cu": 3.14}, "neighbours": {"Sr": "7 Cu (4 at 3.14, 2 at 3.27 and 1 at 3.46 Å), 6 Y (2 at 3.93 and 4 at 3.98 Å) and 2 Sr at 3.95 Å", "Y": "6 Cu (2 at 2.87 and 4 at 2.97 Å), 6 Sr (2 at 3.93 and 4 at 3.98 Å) and 2 Y at 3.95 Å", "Cu1": "2 Cu at 2.51 Å (114° apart), 4 Y at 2.97 Å and 3 Sr (2 at 3.27 and 1 at 3.46 Å)", "Cu2": "2 Cu at 2.51 Å (114° apart), 2 Y at 2.87 Å and 4 Sr at 3.14 Å"}, "lowest_mixture_of_other_formulas": [{"formula": "YCu2", "space_group": "Imma", "share_of_atoms": 0.75, "formation_energy_eV_per_atom": -0.244, "structure_is_from": "the Materials Project"}, {"formula": "Sr", "share_of_atoms": 0.25}], "energy_above_that_mixture_meV_per_atom": 131}, "structure": {"cell": {"a": 4.212, "b": 3.948, "c": 12.134}, "sites": [["Sr", "2a", 0, 0, 0], ["Y", "2b", 0.5, 0, 0.2739], ["Cu", "2a", 0, 0, 0.7152], ["Cu", "2b", 0.5, 0, 0.6026]], "relaxed_in": "r²SCAN", "before_relaxation": {"source": "a calculated one from the Alexandria database", "space_group": "Amm2", "cell": {"a": 4.391, "b": 3.987, "c": 11.422}, "sites": [["Sr", "2a", 0, 0, 0], ["Y", "2b", 0.5, 0, 0.2775], ["Cu", "2a", 0, 0, 0.7167], ["Cu", "2b", 0.5, 0, 0.5939]]}}, "notes_on_the_results": {"notes": ["No lower state came from starting with parallel or opposed spins. The first, coarse run had moments, which died in the relaxation."]}, "run_times": {"relaxation_and_ground_state": ["The learned potential PET-MAD, first guess at the structure, which DFT may not use (4 atoms): 15 s on 4 vCPUs (AMD EPYC).", "r²SCAN single point, 10 runs: from 17 s (4 atoms, 324 k-points, light settings) to 2.3 min (8 atoms, 210 k-points, spin-polarised, light settings) on 4 vCPUs (Intel Xeon), summing to 9.1 min.", "r²SCAN single point, 2 runs (8 atoms, spin-polarised, light settings): 29 s (270 k-points) and 34 s (200 k-points) on 16 vCPUs (Intel Xeon).", "r²SCAN relaxation, 2 runs (4 atoms, 5 steps): 38 s (2,112 k-points) and 44 s (400 k-points, spin-polarised) on 16 vCPUs (Intel Xeon).", "r²SCAN single point with band energies (4 atoms, 480 k-points, bands at 358 k-points): 58 s on 4 vCPUs (Intel Xeon).", "Together these used 80 vCPU-minutes."]}}